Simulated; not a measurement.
{"formula": "Nb2VSn", "space_group": "Ama2", "property": "magnetic ground state among collinear orders", "method": {"name": "r²SCAN", "program": "dft", "known_error": "On metals of V to Ni other than oxides and halides in our tests, it told rightly whether a magnet has a net moment or is an antiferromagnet in 82 of 96, made strong magnets' net moments 14% too large on average, and gave moments to 13 of 22 that have no magnetic order. Its competing phases and elements may have used any of our builds. Put on one zero, their energies agreed within 0.13 meV per atom in nine of ten, but about one magnetic run in fifty ended in another state."}, "notes": ["The moments are spins alone, and a site's is that within a sphere whose radius is about 0.4 of its atom's shortest bond.", "A label such as Nb2 counts that element's sites, in the structure's order.", "The values with spin–orbit coupling rest on a further run, with no atom moved and the spins started along c. All the others leave it out.", "Plain r²SCAN's moments in the antiferromagnetic metals that we tested were about right where the measured ones are large, but 1 to 2 μB too high where those are about 2 μB or less. Plain r²SCAN also gives moments, small or large, to many metals that have no magnetic order."], "caution": "Some of these results are doubtful; see the notes after them.", "structure": {"cell": {"a": 5.193, "b": 7.377, "c": 7.412}, "sites": [["Nb", "4a", 0, 0, 0], ["Nb", "4b", 0.25, 0.1195, 0.3686], ["V", "4b", 0.25, 0.3718, 0.1145], ["Sn", "4b", 0.25, 0.2416, 0.7431]], "relaxed_in": "r²SCAN", "starting_structure": "a calculated one from the Open Quantum Materials Database"}, "values": {"magnetic_order": "antiferromagnetic", "kind_of_order_is_decided_in_this_method": false, "net_moment_μB_per_formula_unit": 0.0, "site_moments_μB": {"Nb2": [0.22, -0.22], "V": [1.33, -1.33]}, "with_spin_orbit": {"sizes_of_spin_moments_μB": {"Nb": {"from": 0.0, "to": 0.21}, "V": 1.33}}, "without_it_on_the_same_k_points": {"sizes_of_spin_moments_μB": {"Nb": {"from": 0.0, "to": 0.22}, "V": 1.34}}, "list_of_orders": [{"order": "parallel spins", "energy_meV_per_magnetic_atom": 0}, {"order": "the ground state's order (spins opposed in half of the V–V pairs at 3.25 Å, half at 4.85 Å, 2/3 at 5.22 Å and half at 6.00 Å)", "energy_meV_per_magnetic_atom": 0.9}, {"order": "spins opposed in half of the V–V pairs at 3.25 Å, half at 4.85 Å, 1/3 at 5.22 Å and half at 6.00 Å", "energy_meV_per_magnetic_atom": 15.8}, {"order": "spins opposed in none of the V–V pairs at 3.25 Å, half at 4.85 Å, 1/3 at 5.22 Å and none at 6.00 Å", "energy_meV_per_magnetic_atom": 25}, {"order": "spins opposed in all of the V–V pairs at 3.25 Å, half at 4.85 Å, 1/3 at 5.22 Å and none at 6.00 Å", "energy_meV_per_magnetic_atom": 32}]}, "ground_state": {"method": "r²SCAN", "program": "dft", "energy_above_hull_meV_per_atom": 33}, "notes_on_the_results": {"notes": ["By their coarse meshes of k-points, the list's energies can be several meV off.", "The magnetic order is undecided, since the lowest states are too close to rank with confidence. One of them has a net moment of 1.1 μB per formula unit, and the values are for another. Spins are opposed in half of the V–V pairs at 3.21 Å.", "This is the lowest state found from 11 collinear starts. The list's distances and energies, per V, are from rougher runs with fewer k-points, on the structure relaxed from parallel spins. With the two compared states relaxed and with the full k-points, this state lies 2.2 meV per V below parallel spins. The list leaves out further states, from +36 up.", "In its magnetic order, a distortion shifts atoms by up to 0.02 Å, which is averaged out in the structure that is given."]}}